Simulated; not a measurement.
{"fragment": "NH2N", "formula": "H2N2", "face": "Ni(111)", "about": "Part of a network of reactions for the thermal atomic layer deposition of Ni on itself. The slab was cut from the crystal at rev-vdW-DF2's lattice (a = 3.497 Å), and is 6.1 Å thick, with its lowest 50% of atoms held. It's a magnet in rev-vdW-DF2, with up to 0.7 μB on an atom, and the learned potentials that proposed its structures take no spin. In rev-vdW-DF2's tests of this slab with Cl, CO and an adatom, a finer k-mesh than the energies' moved an energy of adsorption by up to 0.01 eV (0.8%), a wider cell (where the site was the same) by 0.007 eV (0.4%), and more held layers by 0.01 eV (0.6%), where the percentages are of those energies' mean size. r²SCAN+rVV10 makes the clean slab a stronger magnet than rev-vdW-DF2 does (0.81 μB an atom against 0.65), and can stand apart on it: counted from CH₄ and H₂, it puts a C atom 0.48 eV higher, against at most 0.13 on the pure metals without spin.", "method": "Plane-wave PAW DFT. rev-vdW-DF2 made the structures and vibrations, from starts that learned potentials proposed, and r²SCAN+rVV10, optB88-vdW and RPBE are single points on those structures. optB88-vdW is close kin to rev-vdW-DF2, so their agreement shows little, and RPBE has no dispersion, so it binds large fragments too weakly. A star marks what is adsorbed. Each fragment is alone in its cell on a clean face, where a film that grows is crowded and rough. Energies are electronic, with no zero-point energy unless they say so. The slab is Ni64, with its lowest 32 atoms held, in a cell of 0.85 nm² by 22.5 Å, with a dipole correction. Its k-mesh is 2×2 shifted for structures and 3×3 shifted for energies, which are extrapolated from a Gaussian smearing of 0.2 eV. Each energy had a search for lower electronic states. rev-vdW-DF2's also tested for a magnet, and the other methods have spin only where it found one. Free molecules and solids were relaxed in rev-vdW-DF2 too, in cells and meshes of their own, and each method has one cutoff for them and the slab. Atoms count as bonded within 1.22 times the sum of their covalent radii plus 0.1 Å, and hollows of different stacking aren't told apart. Wavenumbers are with the slab held still, so by the reduced mass the stretch of a bond to one of its atoms is too low, by up to about half where that atom is much the lighter.", "search": "The learned potential PET-MAD relaxed 40 starts, which were made by docking it at random sites. It then tried 16 changes to the lowest. Another learned potential relaxed 96 more starts. DFT relaxed 4 of the proposed structures.", "known_errors": ["Against 9 binding energies of H, O and small molecules on Ru, Rh and Ir, derived from measurements, the mean absolute error was 0.33 eV (29% of the mean size) in rev-vdW-DF2, 0.49 (43%) in r²SCAN+rVV10, 0.33 (29%) in optB88-vdW and 0.29 (25%) in RPBE. In rev-vdW-DF2, all of them were too strong. RPBE's error is mostly that of NH₃ and two alkanes, which it binds too weakly or not at all. In rev-vdW-DF2, 7 differences between them of over 0.2 eV (0.61 on average) were 25% off, and 100% had the right sign. So rev-vdW-DF2 missed our pass mark (0.2 eV and 25%, with differences under 50% off and 85% right in sign). Trends between faces are barely tested. No measured case had a halogen, a precursor or a large ligand, or was on Mo or a compound.", "A random 75 early fragments were searched again, about three times as hard and from another seed. In rev-vdW-DF2 that found a state over 0.1 eV lower (3% of a mean formation energy) in 6 of them, by at most 0.8 eV. The larger ones among them had had about 50 to 65 starts on PET-MAD, where later ones have 112."], "first_starts_that_became_something_else_on_PET-MAD": {"N2* + 2 H*": 1}, "formation_energy_eV": {"reaction": "2 NH3(g) → NH2N* + 2 H2(g)", "rev-vdW-DF2": 0.98, "r²SCAN+rVV10": 1.21, "optB88-vdW": 0.97, "RPBE": 1.82, "range": "0.85 eV, 68% of their mean size (0.24 eV without RPBE)", "signs": "agree"}, "in_rev-vdW-DF2": {"bonded": "N to 3 Ni", "bonds_to_the_slab_Å": {"N1–Ni(s)": [1.83, 1.83, 1.86]}, "own_bonds_Å": {"N1–N2": 1.35, "N2–H3": 1.02, "N2–H4": 1.02}, "bader_charge_e": -0.4, "bader_charges_e": {"N1": -0.59, "N2": -0.6, "H3": 0.4, "H4": 0.4}, "work_function_eV": {"clean": 5.33, "with_it": 4.45}, "d_band_centre_of_the_bonded_atoms_when_clean_eV": -1.46, "moment_of_the_cell_μB": {"clean": 41.45, "with_it": 40.17}, "largest_move_of_a_slab_atom_Å": 0.1, "wavenumbers_cm-1": "102 137 156 373 423 463 525 1166 1211 1568 3343 3464", "poses_and_their_eV_above_it_on_the_structures_mesh": [["N to 3 Ni", 0.0], ["N to 3 Ni", 0.06], ["N to 3 Ni; N to 1 Ni", 0.2]], "structure_Å": "N1 0.00 0.00 1.22; N2 -0.01 0.00 2.57; H3 -0.75 -0.56 2.99; H4 0.12 0.93 2.99; Ni(s) -0.04 -1.45 0.09; Ni(s) -1.28 0.74 0.09; Ni(s) 1.23 0.76 0.09"}, "run_times": ["a search for a fragment's poses with the learned potential PET-MAD (68 atoms): 148 s on 16 vCPUs (AMD EPYC).", "relaxations with a learned potential, and not DFT (68 atoms): 11 s on one shared H100.", "rev-vdW-DF2 relaxation of a slab, 5 runs (64 to 68 atoms): 78 to 382 s each on 16 vCPUs (AMD EPYC, Intel Xeon).", "rev-vdW-DF2 single point on a slab, with a search for lower electronic states, 3 runs (64 to 68 atoms): 145 to 478 s each on 16 vCPUs (AMD EPYC, Intel Xeon).", "r²SCAN+rVV10 single point on a slab, with a search for lower electronic states, 2 runs (64 to 68 atoms): 550 to 804 s each on 16 vCPUs (Intel Xeon).", "optB88-vdW single point on a slab, with a search for lower electronic states, 2 runs (64 to 68 atoms): 158 to 161 s each on 16 vCPUs (AMD EPYC).", "RPBE single point on a slab, with a search for lower electronic states, 2 runs (64 to 68 atoms): 269 to 316 s each on 16 vCPUs (Intel Xeon).", "rev-vdW-DF2 force constants of an adsorbate by finite differences in the DFT code (68 atoms): 552 s on 16 vCPUs (Intel Xeon)."]}